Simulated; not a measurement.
{"formula": "SrCu4Sn2", "space_group": "I4/mcm", "property": "dilute substitutional solute", "of": {"solute": "Hf"}, "method": {"name": "r²SCAN supercell, relaxed in a fixed cell and corrected for its strain", "program": "dft", "known_error": "In pure non-magnetic metals, plain r²SCAN missed 22 measured heats of solution by 0.13 eV on average and up to 0.5, 32 changes of volume by 0.6 Å³ and up to 3.8, with transition metals' the worst, and 18 bindings with a vacancy by 0.07 eV and up to 0.2, and all three heats at saturation were 0.3 to 0.7 eV too high; no compound was checked."}, "notes": ["One atom of Hf took the place of one of Sr or Cu or Sn in a supercell of 56 atoms that repeats every 11.3 Å, and the atoms were relaxed in the fixed cell. Each of three unlike sites was calculated.", "The values leave out spin–orbit coupling."], "structure": {"cell": {"a": 8.182, "c": 7.737}, "sites": [["Sr", "4a", 0, 0, 0.25], ["Cu", "16l", 0.1334, 0.6334, 0.1605], ["Sn", "8h", 0.3372, 0.8372, 0]], "relaxed_in": "r²SCAN", "starting_structure": "a calculated one from the Materials Project"}, "values": {"replaces": "Sr", "heat_of_solution_from_its_element_eV": 0.69, "chemical_potential_of_the_replaced_atom_for_that_heat_from_its_element_eV": -1.68, "heat_of_solution_at_saturation_eV": 1.49, "change_of_volume_Å3_per_solute_atom": -12.7, "solute_moment_μB": 0.5}, "ground_state": {"method": "r²SCAN", "program": "dft", "energy_above_hull_meV_per_atom": 34, "magnetic_order": "none"}, "notes_on_the_results": {"notes": ["Its heat of solution on Sr is 0.69 eV, counted from hcp Hf (space group P6_3/mmc). By these energies the host lies above a mixture of other phases, and so can't grow in equilibrium. The conditions that those would set stand in for its growth, and of them the one that favours the solute most is taken, with a chemical potential, counted from the element at 0 K, of −1.68 eV for Sr, in equilibrium with elemental Cu, solid SrCu₂Sn₂ from the Materials Project and solid SrCu₉Sn₄ from the Materials Project. The heat would be 0.86 eV on Cu and 1.33 eV on Sn, in the growth that favours each. So those differences needn't be site preferences. The Hf prefers the site of Sr to that of Cu by 0.17 eV where the host is grown poorest in Sr or Cu, and the site of Cu to that of Sr by 0.21 eV where it is poorest in Sn. At saturation the heat on Sr is 1.49 eV, with chemical potentials, counted from the elements at 0 K, of −0.80 eV for Hf and −1.68 eV for Sr, in equilibrium with elemental Cu, solid SrCu₂Sn₂ from the Materials Project, solid HfCu₅ (structure by analogy) and solid SrCu₉Sn₄ from the Materials Project. That heat depends on how stable solid HfCu₅ really is, for which only a predicted structure was used. The higher the heat at saturation, the less dissolves. The host lies 34 meV per atom above its competing phases of other formulas, and is taken as level with them for the chemical potentials, which is a convention: setting them by the host and some of those phases could move a heat by many times that much.", "With the Hf on Sr, relaxing moves the nearest atoms: 8 Cu by 0.19 Å inwards; 8 Sn by 0.02 Å inwards; 2 Sr by 0.09 Å inwards. The Hf stays on the site, and as nearest neighbours has 8 Cu at 3.08 Å, 8 Sn at 3.61 Å and 2 Sr at 3.77 Å. By the cell's stress and the host's bulk modulus, each atom of Hf would shrink the crystal by 12.7 Å³, or 69% of a mean atom's volume. For the fixed cell's strain, 0.03 eV has been taken off its energy there. For a large misfit, larger cells changed the heats by up to 0.2 eV in our three tests, and may change them by more. The Hf has a moment of 0.45 μB. A real solute's may fluctuate or be screened, which this calculation can't show, and its size and heat depend on it. The cell has a net moment of 0.69 μB, along the solute's.", "On Cu the Hf would change the volume by +18.2 Å³, has next to no moment, and has 5 Cu at 2.60 to 3.03 Å and 4 Sn at 2.80 to 2.83 Å. On Sn it would change the volume by +2.3 Å³, has next to no moment, and has 8 Cu at 2.62 to 2.70 Å.", "No site between the atoms was calculated. Each cell was relaxed again after the Hf had been pushed 0.3 Å off its place, so that no symmetry could hold it. That gained no more than 0.02 eV. A lower form may still have been missed. Zero-point motion and the entropy of vibrations are left out."]}, "run_times": {"this_property": ["Choice of a supercell: 2 s on 16 vCPUs (AMD EPYC).", "r²SCAN single point, 9 runs: from 9 s (14 atoms, 500 k-points) to 7.3 min (56 atoms, 5×5×5 k-mesh, spin-polarised) on 16 vCPUs, summing to 15 min.", "r²SCAN relaxation in a fixed cell, 10 runs (56 atoms, 16 k-points): from 33 s (4 steps) to 1.9 min (5 steps) on 16 vCPUs, summing to 11 min.", "Together these used 7.0 vCPU-hours.", "Its runs, timed or not, include those on the perfect crystal, but not any shared ones behind its elements' energies and its competing phases."]}}